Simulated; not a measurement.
{"formula": "TiMoC2", "space_group": "R-3m", "property": "Bader charges", "method": {"name": "r²SCAN, with Bader's analysis of the density", "program": "our DFT code", "known_error": "In our tests on over 100 crystals, our DFT code's and VASP's mean charges of an element differed by 0.01 e in the median, and by about 0.3 e at most, in perchlorates, where our DFT code's match a calculation with all the electrons."}, "notes": ["A Bader charge is not an oxidation state: in a salt it's usually smaller, and in an alloy it also counts how the atoms share the space.", "Our own script averages the atoms' charges, and gives any maximum of the density on a bond between two like atoms of a non-metal or metalloid to those atoms.", "Electrons between the atoms, as in an electride, count as an atom's unless the density has a maximum there."], "structure": {"cell": {"a": 3.052, "c": 15.125}, "sites": [["Ti", "3a", 0, 0, 0], ["Mo", "3b", 0, 0, 0.5], ["C", "6c", 0, 0, 0.2511]], "relaxed_in": "r²SCAN", "starting_structure": "a calculated one from the Materials Project"}, "values": {"mean_charges_e": {"Ti": 1.79, "Mo": 1.52, "C": -1.65}, "mean_basin_volumes_Å3": {"Ti": 7.7, "Mo": 11.0, "C": 11.0}}, "ground_state": {"method": "r²SCAN", "program": "our DFT code", "energy_above_hull_meV_per_atom": 109, "magnetic_order": "none"}, "notes_on_the_results": {"notes": ["The remaining notes are on the crystal's structure and ground state.", "The crystal lies 109 meV per atom above another structure of this formula, one from our own calculations in space group P6_3/mmc."]}, "run_times": {"this_property": ["Our DFT code, r²SCAN single point with Bader charges (4 atoms, 5,324 k-points): 13 s on 4 vCPUs (AMD EPYC)."]}}